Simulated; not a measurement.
{"formula": "CrSiF6·4H2O", "space_group": "P2_1/c", "property": "orbital make-up of the electronic states", "method": {"name": "r²SCAN+U+rVV10 (U = 1 eV on Cr), with Löwdin's projections of the states", "program": "our DFT code", "known_error": "In our tests on eleven compounds of Cr to Ni, VASP's U, which acts on other orbitals than our DFT code's, gave the d states 1 to 9 points more of the valence edge, in one made the lowest empty state another band's, and moved the d states' centre up by up to 0.4 eV and the anion's p down by up to 0.6 in the five where those were compared, while another choice of orbitals often changes a share by 10 to 60% of itself."}, "notes": ["Our DFT code projects the states on free atoms' orbitals, made orthogonal by Löwdin's method, and our own script averages over energy, so counts and shares are approximate.", "A shell's centre is the mean energy of the middle 80% of its filled states, over all its element's atoms, and its marks are the means around their 10% and 90% points. Its count includes its share of the bonds, so a formally empty shell has one too.", "Energies are from the valence-band top, and states are counted down to −12 eV. A shell may have gaps between its marks, so its centre is a mean and needn't be a level. Weight in a distant band can pull a mark far out, and the centre too.", "The U lowers the filled states of the shell that it acts on and raises the empty ones, so these figures depend on its size.", "The shares of the highest filled and the lowest empty state are means over any states that are degenerate with them. Those within 0.3 eV can differ, since a flatter band nearby can outweigh that state.", "The rest of the states lies in shells that aren't named, such as most elements' outer s, or in no orbital, as between the atoms. Most metals' empty p shells aren't projected on, so their neighbours' counts and shares take in part of that weight.", "The remaining notes are on the crystal's structure and ground state.", "In our tests on five chlorides and bromides, the gap in r²SCAN with a U was up to 1.5 eV too narrow. We have tested no fluoride, whose gap may be several eV too narrow.", "r²SCAN+U+rVV10 can choose the wrong magnetic order, or give one to a crystal that really has none."], "caution": "Some of these results are doubtful; see the notes after them.", "structure": {"cell": {"a": 5.179, "b": 9.613, "c": 7.346, "beta": 105.05}, "sites": [["Cr", "2a", 0, 0, 0], ["H", "4e", 0.2173, 0.15, 0.778], ["H", "4e", 0.2132, 0.241, 0.9524], ["H", "4e", 0.25, 0.7275, 0.4436], ["H", "4e", 0.2542, 0.6273, 0.2773], ["Si", "2d", 0.5, 0, 0.5], ["O", "4e", 0.1156, 0.168, 0.8706], ["O", "4e", 0.2561, 0.6295, 0.4105], ["F", "4e", 0.2509, 0.6038, 0.0361], ["F", "4e", 0.301, 0.056, 0.2958], ["F", "4e", 0.3916, 0.1343, 0.6138]], "relaxed_in": "r²SCAN+U+rVV10 (U = 1 eV on Cr)", "starting_structure": "a calculated one from the Materials Project"}, "values": {"filled_shells": {"Cr 3d": {"electrons_per_atom": 4.3, "centre_eV": -1.56, "lower_mark_eV": -6.2, "upper_mark_eV": 0.0}, "H 1s": {"electrons_per_atom": 0.3, "centre_eV": -9.87, "lower_mark_eV": -10.8, "upper_mark_eV": -7.5}, "Si 3p": {"electrons_per_atom": 0.6, "centre_eV": -8.56, "lower_mark_eV": -9.2, "upper_mark_eV": -7.3}, "O 2p": {"electrons_per_atom": 5.0, "centre_eV": -6.9, "lower_mark_eV": -10.4, "upper_mark_eV": -4.3}, "F 2p": {"electrons_per_atom": 5.6, "centre_eV": -6.47, "lower_mark_eV": -9.1, "upper_mark_eV": -4.9}}, "shares_within_0.3_eV_of_the_valence_band_top_percent": {"Cr 3d": 83, "F 2p": 6, "O 2p": 4, "the rest": 7}, "shares_within_0.3_eV_of_the_conduction_band_bottom_percent": {"Cr 3d": 77, "O 2p": 13, "H 1s": 1, "the rest": 9}, "shares_of_the_highest_filled_state_percent": {"Cr 3d": 83, "F 2p": 6, "O 2p": 4, "the rest": 7}, "shares_of_the_lowest_empty_state_percent": {"Cr 3d": 77, "O 2p": 12, "H 1s": 1, "the rest": 9}, "other_spins_edge_below_the_valence_band_top_eV": 4.05, "other_spins_edge_above_the_conduction_band_bottom_eV": 0.44, "top_and_bottom_have_opposite_spins": false}, "ground_state": {"method": "r²SCAN+U+rVV10", "program": "our DFT code", "energy_above_hull_meV_per_atom": 9, "magnetic_order": "ferromagnetic", "kind_of_order_is_decided_in_this_method": false}, "notes_on_the_results": {"notes": ["What a shell has below the lowest energy that is counted, as in the 2s bands of N, O and F, is left out, so its count can be short. That limit may run through a band here, so the marks and centres of H 1s and O 2p may depend on it.", "The remaining notes are on the crystal's structure and ground state.", "The magnetic order is undecided, since the lowest states are too close to rank with confidence.", "The electrons with a U may settle in several states, and this is the lowest that a search found in this cell."]}, "run_times": {"this_property": ["Our DFT code, r²SCAN+U+rVV10 single point with density of states (40 atoms, 60 k-points, 528-point k-mesh for the density of states, spin-polarised): 77 s on 16 vCPUs (AMD EPYC)."]}}